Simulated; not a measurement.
{"formula": "Mg2CdSeS2", "space_group": "Cmc2_1", "property": "point defect", "of": {"defect": "F on Se's site"}, "method": {"name": "HSE06 supercell at one k-point, with the atoms held where r²SCAN+rVV10 left them after a search in PBEsol, and corrected for its size", "program": "VASP 6.6.1, with our DFT code for the band gap and the permittivities, and pydefect 0.10.1 for the correction", "known_error": "Twenty donors' levels were 0.13 eV from measured ones on average, but the eight deeper than 0.1 eV were 0.3 off and the worst 1.2."}, "notes": ["Charges from +1 to −1 were calculated, in a supercell of 48 atoms whose images lie 9.7 Å apart. There, at one mean-value k-point, away from Γ, VASP relaxed twelve defect structures with PBEsol, and then, with r²SCAN+rVV10, the best at each charge that the defect held. A relaxation stops, often at its first step in the second functional, once it is predicted to gain under 4 meV more in the first or 8 meV in the second, and that gain is counted. One that runs out of steps may have up to 50 meV left. The size correction (after Kumagai and Oba) uses a static permittivity of 7.0 to 7.7 by axis.", "Only the nearest neighbours are listed, so longer bonds may be left out.", "The remaining notes are on the crystal's structure and ground state.", "The gap in r²SCAN+rVV10 is typically 20 to 30% too narrow, by our tests."], "caution": "Some of these results are doubtful; see the notes after them.", "structure": {"cell": {"a": 12.379, "b": 7.112, "c": 6.644}, "sites": [["Mg", "8b", 0.1739, 0.1601, 0], ["Cd", "4a", 0, 0.3201, 0.4829], ["Se", "4a", 0, 0.3205, 0.8823], ["S", "8b", 0.1735, 0.1604, 0.3684]], "relaxed_in": "r²SCAN+rVV10", "starting_structure": "a calculated one from the Alexandria database"}, "values": {"host_band_gap_eV": 3.44, "stable_charges": null, "transition_levels": [{"charges": "+1/-1", "above_valence_band_eV": null, "below_conduction_band_eV": null}]}, "ground_state": {"method": "r²SCAN+rVV10", "program": "our DFT code", "energy_above_hull_meV_per_atom": 59, "magnetic_order": "none"}, "notes_on_the_results": {"notes": ["VASP then ran HSE06 on two of the defect's structures and on the perfect cell, with the atoms held. Those are the states that were stable in r²SCAN or might become so, and the hybrid hasn't tested any other charge. The valence-band top is the perfect cell's highest level, moved by r²SCAN's step from its k-point to the true top, and the gap of 3.4 eV is HSE06's by our DFT code.", "As the Fermi level rises through the gap, the defect's charge seems to go from +1 to −1. (+1/−1) isn't settled: at a charge of 0, the search for a trapped electron found only one that has at most a quarter of its orbital on any one atom, and whose depth this method can't give. Such a carrier can still be a small polaron that one atom shares with its neighbours. By r²SCAN or r²SCAN+rVV10, with the self-interaction taken out, most that we examined had over two thirds of their orbital on seven atoms. Whatever that state's energy, the charges +1 and −1 cross 2.59 eV above the valence-band top and 0.85 eV below the conduction-band bottom, so the donor level is at least that deep. The charge of −1 may not be stable at all, since the state at a charge of 0 may lie lower.", "Counting from the valence-band top, the study from r²SCAN+rVV10's energies, in the same gap, has (+1/−1) unsettled at 2.42 eV.", "At a charge of +1, it has 2 Mg at 1.94 Å, where Se had 2 Mg at 2.56 Å and 2 Cd at 2.65 Å (of which 2 Cd are now 3.77 to 3.83 Å away), and lies 0.8 Å off the site. At a charge of −1, it has 2 Mg at 1.91 Å, where Se had 2 Mg at 2.56 Å and 2 Cd at 2.65 Å (of which 2 Cd are now 3.20 to 3.26 Å away), and lies 1.4 Å off the site, and 2 Cd atoms have moved 0.7 Å towards the defect's site.", "HSE06 often makes so wide a gap too narrow, by a few tenths of an eV or, in the widest, by over 2 eV, so levels may lie further from one edge or both than is given, and one just inside the true gap may be missed."]}, "run_times": {"this_property": ["Our DFT code, r²SCAN single point, 2 runs (12 atoms): 8 s (36 k-points) and 43 s (128 k-points) on 4 vCPUs.", "Our DFT code, r²SCAN single point with band energies, 3 runs (12 atoms): from 18 s (36 k-points, bands at 4 k-points) to 36 s (36 k-points, bands at 63 k-points) on 4 vCPUs (Intel Xeon), summing to 77 s.", "Our DFT code, HSE06 single point with band energies (12 atoms, 36 k-points, bands at 1 k-point): 70 s on 16 vCPUs (Intel Xeon).", "Our DFT code, r²SCAN DFPT Γ-point phonons, permittivity and Born charges with their ground state (12 atoms, 72 k-points, further k-points of its own for the field's response): 35 s on 16 vCPUs (AMD EPYC).", "pydefect, finite-size charge corrections, 19 runs: 2 to 3 s each on 4 vCPUs, summing to 43 s.", "Its runs, timed or not, include those on the perfect crystal, and the semilocal search for the defect's structures."]}}